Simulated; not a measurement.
{"series": "Fluorite oxides with 4 Nd on cation sites and 2 anion vacancies, in a cell of 32 formula units, stress-free", "what_changes": "the host", "about": "These values are gathered from the members' own records, and the series may have further members that aren't given here. A pair of members is compared in the methods that have both. The methods disagree on it if two put it in opposite orders, each by more than any stated margin, and it's otherwise too close to tell if one is within that margin. Signs are counted likewise. A percentage is null where the mean size is within the margin. Agreement between methods doesn't show that they're right.", "quantities": [{"quantity": "the monoclinic (P2₁/c) phase's energy over the polar phase's, in meV per formula unit", "methods_and_checks": ["DFT, from structures that the learned potential PET-MAD proposed. Each semilocal functional has its own relaxations, and any other method is a single point on those of r²SCAN+rVV10. The nearest checks against measurements follow, for r²SCAN+rVV10. The tetragonal phase's energy over the monoclinic's at 0 K, against the heats of that change in hot HfO2 and ZrO2: 28% too high on 2 values (mark 30%); the change is 98% off. This missed our marks. Whether the dopants with which one lab found a high remanent polarisation (Y, La, Sr, Ba, Nd, Sm and Er) favour polar over monoclinic HfO2, at 6.25%, more than those with a low one (Al, Ga, In, Mg, Co and Ni): 42 of 42 pairs go the right way. This met our marks. The order within either group wasn't tested. Which way HfO2's phases move with more Y, Sr, Ba, Mg or Ce, against experiment: 5 of 6 go the right way. This met our marks. The wrong one is Mg's."], "members": [{"member": "Hf0.5Zr0.5O2", "r²SCAN": -21.6, "PBEsol": -21.7, "LDA": -8.5, "HSE06": -31.5}, {"member": "HfO2", "note": "Its own record lists a doubt. The cell that is listed as the polar phase is strongly distorted, and lies 34% of the way to the tetragonal phase.", "r²SCAN": -26.8, "PBEsol": -24.3, "LDA": -8.2, "HSE06": -34.2}, {"member": "ZrO2", "note": "The polar phase isn't kept in LDA. Its own record lists a doubt. The cell that is listed as the polar phase is strongly distorted, and lies 41% of the way to the tetragonal phase.", "r²SCAN": -12.3, "PBEsol": -11.7, "HSE06": -24.1}]}, {"quantity": "the tetragonal (P4₂/nmc) phase's energy over the polar phase's, in meV per formula unit", "methods_and_checks": ["DFT, from structures that the learned potential PET-MAD proposed. Each semilocal functional has its own relaxations, and any other method is a single point on those of r²SCAN+rVV10. The nearest checks against measurements follow, for r²SCAN+rVV10. The tetragonal phase's energy over the monoclinic's at 0 K, against the heats of that change in hot HfO2 and ZrO2: 28% too high on 2 values (mark 30%); the change is 98% off. This missed our marks. Whether the dopants with which one lab found a high remanent polarisation (Y, La, Sr, Ba, Nd, Sm and Er) favour polar over monoclinic HfO2, at 6.25%, more than those with a low one (Al, Ga, In, Mg, Co and Ni): 42 of 42 pairs go the right way. This met our marks. The order within either group wasn't tested. Which way HfO2's phases move with more Y, Sr, Ba, Mg or Ce, against experiment: 5 of 6 go the right way. This met our marks. The wrong one is Mg's."], "members": [{"member": "Hf0.5Zr0.5O2", "r²SCAN": -11.3, "PBEsol": -19.4, "LDA": -35.9, "HSE06": -14.1}, {"member": "HfO2", "note": "Its own record lists a doubt. The cell that is listed as the polar phase is strongly distorted, and lies 34% of the way to the tetragonal phase. The cell that is listed as tetragonal is so only on average. It has distorted with the cell's own period, and only 67% of the Hf and Zr that could have eight bonds keep them. An undistorted tetragonal phase would lie higher. In r²SCAN, the tetragonal phase distorted past our own limits for counting it as that phase.", "PBEsol": -10.9, "LDA": -20.8, "HSE06": -8.9}, {"member": "ZrO2", "note": "The polar phase isn't kept in LDA. Its own record lists a doubt. The cell that is listed as the polar phase is strongly distorted, and lies 41% of the way to the tetragonal phase.", "r²SCAN": -22.9, "PBEsol": -28.7, "HSE06": -22.8}]}, {"quantity": "the polar phase's gap, in eV", "methods_and_checks": ["DFT, from structures that the learned potential PET-MAD proposed. Each semilocal functional has its own relaxations, and any other method is a single point on those of r²SCAN+rVV10. The gap counts a defect's level. The nearest checks against measurements follow. The HSE06 gap, against a film of Hf0.5Zr0.5O2: 6% too high on 1 value (mark 10%). This met our marks."], "members": [{"member": "Hf0.5Zr0.5O2", "r²SCAN+rVV10": 4.1, "r²SCAN": 4.15, "PBEsol": 3.69, "LDA": 3.66, "HSE06": 5.23}, {"member": "HfO2", "note": "Its own record lists a doubt. The cell that is listed as the polar phase is strongly distorted, and lies 34% of the way to the tetragonal phase.", "r²SCAN+rVV10": 4.45, "r²SCAN": 4.52, "PBEsol": 3.95, "LDA": 3.88, "HSE06": 5.6}, {"member": "ZrO2", "note": "The polar phase isn't kept in LDA. Its own record lists a doubt. The cell that is listed as the polar phase is strongly distorted, and lies 41% of the way to the tetragonal phase.", "r²SCAN+rVV10": 4.09, "r²SCAN": 4.14, "PBEsol": 3.61, "HSE06": 5.2}], "agreement": {"margin": 0.03, "all methods": {"on_each_member's_sign": {"agree": 3, "disagree": 0}, "on_each_pair's_order": {"agree": 2, "disagree": 0, "too_close_to_tell": 1}}, "r²SCAN against r²SCAN+rVV10": {"on_each_member's_sign": {"agree": 3, "disagree": 0}, "on_each_pair's_order": {"agree": 2, "disagree": 0, "too_close_to_tell": 1}, "mean_difference": 0.0567, "mean_absolute_difference_as_percent_of_the_mean_size": 1.3, "mean_absolute_difference_in_changes_between_members_as_percent_of_their_mean_size": 5.6}, "PBEsol against r²SCAN+rVV10": {"on_each_member's_sign": {"agree": 3, "disagree": 0}, "on_each_pair's_order": {"agree": 2, "disagree": 0, "too_close_to_tell": 1}, "mean_difference": -0.463, "mean_absolute_difference_as_percent_of_the_mean_size": 11.0, "mean_absolute_difference_in_changes_between_members_as_percent_of_their_mean_size": 25.0}, "HSE06 against r²SCAN+rVV10": {"on_each_member's_sign": {"agree": 3, "disagree": 0}, "on_each_pair's_order": {"agree": 2, "disagree": 0, "too_close_to_tell": 1}, "mean_difference": 1.13, "mean_absolute_difference_as_percent_of_the_mean_size": 26.8, "mean_absolute_difference_in_changes_between_members_as_percent_of_their_mean_size": 11.1}, "LDA against r²SCAN+rVV10": {"on_each_member's_sign": {"agree": 2, "disagree": 0}, "on_each_pair's_order": {"agree": 1, "disagree": 0}, "mean_difference": -0.505, "mean_absolute_difference_as_percent_of_the_mean_size": 11.8, "mean_absolute_difference_in_changes_between_members_as_percent_of_their_mean_size": 37.1}}}, {"quantity": "the barrier to uniform reversal across the cation planes, in meV per formula unit", "methods_and_checks": ["DFT, from structures that the learned potential PET-MAD proposed. Each semilocal functional has its own relaxations, and any other method is a single point on those of r²SCAN+rVV10. A barrier is its top over the starting state, so it leaves out the larger climb from any lower structure on the way. Barriers have no measured values. The nearest checks against measurements follow, for r²SCAN+rVV10. The steepest slope of a uniform reversal's energy against its polarisation, on the route where it's least, against the coercive fields along c of (111) HfO2 films with Ce, Y or Zr: 7.7 times as large on 5 values (mark 50%). This missed our marks. Films switch by nuclei and moving walls."], "members": [{"member": "Hf0.5Zr0.5O2", "r²SCAN+rVV10": 159.1, "r²SCAN": 167.6, "PBEsol": 157.8, "LDA": 158.4, "HSE06": 185.2}, {"member": "HfO2", "note": "Its own record lists a doubt. The cell that is listed as the polar phase is strongly distorted, and lies 34% of the way to the tetragonal phase. In LDA, the reversed state of the route across the cation planes relaxed to a structure nearer to the tetragonal phase. On the route across the cation planes, in r²SCAN+rVV10, r²SCAN and PBEsol, an atom ends on another site than its own, as when it fills a vacancy. That hop is part of the route's energies and of the charge that it moves.", "r²SCAN": 195.1, "PBEsol": 184.7, "HSE06": 211.9}, {"member": "ZrO2", "note": "No value, as the reversed state relaxed to a structure nearer to the tetragonal phase."}]}, {"quantity": "the barrier on the lowest free path found, in meV per formula unit", "methods_and_checks": ["DFT, from structures that the learned potential PET-MAD proposed. Each semilocal functional has its own relaxations, and any other method is a single point on those of r²SCAN+rVV10. A barrier is its top over the starting state, so it leaves out the larger climb from any lower structure on the way. On a free path the rows of atoms needn't reverse in step, so its barrier depends on the cell's size. The main method is r²SCAN+rVV10. The other methods have only the saddle that is highest in the main one. Barriers have no measured values. The nearest checks against measurements follow, for r²SCAN+rVV10. The steepest slope of a uniform reversal's energy against its polarisation, on the route where it's least, against the coercive fields along c of (111) HfO2 films with Ce, Y or Zr: 7.7 times as large on 5 values (mark 50%). This missed our marks. Films switch by nuclei and moving walls."], "members": [{"member": "Hf0.5Zr0.5O2", "note": "Not every route had a reversed state to search towards.", "r²SCAN+rVV10": 62.6, "r²SCAN": 63.2, "PBEsol": 57.8, "LDA": 61.3, "HSE06": 66.9}, {"member": "HfO2", "note": "Not every route had a reversed state to search towards. The free path began as the route across the cation planes. Its own record lists a doubt. The cell that is listed as the polar phase is strongly distorted, and lies 34% of the way to the tetragonal phase. On the route across the cation planes, in r²SCAN+rVV10, r²SCAN and PBEsol, an atom ends on another site than its own, as when it fills a vacancy. That hop is part of the route's energies and of the charge that it moves.", "r²SCAN": 64.7, "PBEsol": 64.4, "LDA": 68.2, "HSE06": 72.2}, {"member": "ZrO2", "note": "No value, for a reason that its own record gives."}]}, {"quantity": "the polarisation that reverses across the cation planes, in μC/cm²", "methods_and_checks": ["DFT, from structures that the learned potential PET-MAD proposed. Each semilocal functional has its own relaxations, and any other method is a single point on those of r²SCAN+rVV10. The nearest checks against measurements follow, for r²SCAN+rVV10. The polarisation by the tetragonal route, against spontaneous ones inferred from Y-doped HfO2 films: 12% off on 3 values (mark 20%). This met our marks. That polarisation, against √3 times the remanent one of (111) HfO2 films with Ce, Y or Zr: 2.1 times as large on 5 values (mark 20%); the changes are 46% off; 2 of 2 go the right way. This missed our marks. A remanent value counts only the part of a film that is polar and switches."], "members": [{"member": "Hf0.5Zr0.5O2", "r²SCAN+rVV10": 68.6, "r²SCAN": 69.3, "PBEsol": 69.1, "LDA": 70.1}, {"member": "HfO2", "note": "Its own record lists a doubt. The cell that is listed as the polar phase is strongly distorted, and lies 34% of the way to the tetragonal phase. In LDA, the reversed state of the route across the cation planes relaxed to a structure nearer to the tetragonal phase. On the route across the cation planes, in r²SCAN+rVV10, r²SCAN and PBEsol, an atom ends on another site than its own, as when it fills a vacancy. That hop is part of the route's energies and of the charge that it moves.", "r²SCAN": 75.2, "PBEsol": 75.3}, {"member": "ZrO2", "note": "No value, as the reversed state relaxed to a structure nearer to the tetragonal phase."}]}]}